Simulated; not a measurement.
{"formula": "FeRh8", "space_group": "I4/mmm", "property": "relaxed structure and formation energy", "method": {"name": "r²SCAN", "program": "dft", "known_error": "On magnetic metals in our tests, it missed measured formation enthalpies by 0.08 eV per atom and volumes by 2% on average. Its competing phases and elements may have used any of our builds. Put on one zero, their energies agreed within 0.13 meV per atom in nine of ten, but about one magnetic run in fifty ended in another state."}, "notes": ["A learned potential took the relaxation's first steps, and DFT finished it. No distortion of lower symmetry was looked for, except any that an order of spins or orbitals brings, so the crystal may be unstable against one.", "The hull is built from a list of measured and predicted phases of these elements, in the same method. Most of those were relaxed by a learned potential and then loosely by DFT, which in a few left the potential's cell as it was.", "In our tests the cohesive energies of 22 transition metals missed by 0.4 eV per atom on average, and a compound carries its elements' errors in proportion.", "The states at the Fermi level are averaged over about 0.1 eV.", "A label such as Rh1 counts that element's sites, in the structure's order.", "The formation energy is relative to ferromagnetic bcc Fe and fcc Rh.", "Our list of phases has no other structure of this formula, so none was compared.", "r²SCAN puts the magnetic metals Cr, Fe and Co too low in energy beside many of their compounds, so one that has been made can seem unstable, most of all where that element is among its competing phases. In our tests, the formation energies of CoSb, Co₂P, Zr₂Co, HfCo₂, FeGe, FeSi and Cr₃Si lay about 0.1 to 0.2 eV per atom above measured ones, but those of Pt's alloys with Cr or Fe (CrPt₃, FePt, FePt₃ and Fe₃Pt) lay about as far below.", "r²SCAN can give a metal moments that are too large, or that the real one lacks, and can choose the wrong order."], "values": {"formation_energy_eV_per_atom": -0.023, "energy_above_hull_meV_per_atom": 35, "cohesive_energy_eV_per_atom": 5.38, "band_gap_eV": 0.0, "states_at_fermi_level_per_eV_per_atom": 1.24, "unenhanced_sommerfeld_coefficient_mJ_per_K2_per_mol_of_atoms": 2.92, "density_g_per_cm3": 11.92, "volume_Å3_per_atom": 13.6, "magnetic_order": "ferromagnetic", "kind_of_order_is_decided_in_this_method": true, "net_moment_μB_per_formula_unit": 1.85, "dimensions_of_bonding": 3, "is_polar": false, "nearest_neighbours_Å": {"Rh–Rh": 2.66, "Fe–Rh": 2.67}, "neighbours": {"Fe": "12 Rh at 2.67 Å [cuboctahedron]", "Rh1": "10 Rh at 2.66 to 2.70 Å and 2 Fe at 2.67 Å [cuboctahedron]", "Rh2": "1 Fe at 2.67 Å and 11 Rh (4 at 2.68, 6 at 2.69 and 1 at 2.70 Å) [cuboctahedron]"}, "shortest_distances_of_other_pairs_Å": {"Fe–Fe": 3.79}, "lowest_mixture_of_other_formulas": [{"formula": "FeRh7", "space_group": "Fm-3m", "share_of_atoms": 0.889, "formation_energy_eV_per_atom": -0.065, "structure_is_from": "Alexandria"}, {"formula": "Rh", "share_of_atoms": 0.111}], "energy_above_that_mixture_meV_per_atom": 35}, "structure": {"cell": {"a": 8.039, "c": 3.788}, "sites": [["Fe", "2a", 0, 0, 0], ["Rh", "8h", 0.3347, 0.3347, 0], ["Rh", "8i", 0.3323, 0, 0]], "relaxed_in": "r²SCAN", "before_relaxation": {"source": "a calculated one from the Alexandria database", "space_group": "I4/mmm", "cell": {"a": 8.113, "c": 3.816}, "sites": [["Fe", "2a", 0, 0, 0], ["Rh", "8h", 0.3354, 0.3354, 0], ["Rh", "8i", 0.3317, 0, 0]]}}, "notes_on_the_results": {"notes": ["The relaxed crystal is itself among the listed phases, one from Alexandria."]}, "run_times": {"relaxation_and_ground_state": ["The learned potential PET-OMat, first guess at the structure, which DFT may not use (9 atoms): 9 s on 4 vCPUs (AMD EPYC).", "r²SCAN single point, 5 runs (9 atoms): from 7 s (375 k-points, light settings) to 24 s (648 k-points, spin-polarised) on 4 vCPUs (AMD EPYC), summing to 74 s.", "r²SCAN single point, 7 runs (spin-polarised): from 10 s (18 atoms, 192 k-points, light settings) to 65 s (36 atoms, 320 k-points) on 16 vCPUs (AMD EPYC), summing to 2.8 min.", "r²SCAN relaxation, 3 runs (spin-polarised): from 11 s (9 atoms, 320 k-points, 5 steps) to 64 s (36 atoms, 80 k-points, 4 steps) on 16 vCPUs (AMD EPYC), summing to 91 s.", "r²SCAN single point with band energies (9 atoms, 1,280 k-points, bands at 159 k-points, spin-polarised): 24 s on 16 vCPUs (AMD EPYC).", "Together these used 81 vCPU-minutes."]}}